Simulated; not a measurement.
{"what": "The least recoil energy that knocks S off a surface, as in sputtering and in the ion step of plasma atomic layer etching", "surface": "bare Mo(110), then modified (added S: 1 in the cell, or 1.2 per nm²)", "kick": "It's given to the S atom, along the outward normal.", "series": "Other records change the material, its ending, the modifier, its coverage, the kicked atoms or the angle.", "method": "Born–Oppenheimer molecular dynamics in plane-wave PAW DFT, with r²SCAN in VASP, a cutoff of 400 eV and no dipole correction. It has a shifted 2×2 mesh, Gaussian smearing of 0.2 eV, whose free energy it follows, and the PAW files Mo and S.", "search": "The kicked atoms are given one common velocity, and the rest start still, at 0 K. Velocity Verlet moves them on VASP's forces, with no thermostat and a time step that keeps each move under about 0.1 Å. As bonds stretch, the electrons are solved again from spin-polarised starts, and a lower state is taken. A trial near the threshold then goes back to about where that state became the lower. The energy that it still gains is added to the outward motion of the kicked atoms and their ligands. A trial ends once the leading atom has turned back, or has come clear, with whatever it carries, by 2.5 Å more than the covalent radii's sum and at least 4 Å, or by 0.8 Å less once it's over the whole slab and pulled by under 0.2 eV/Å. One that does neither in 1.6 ps or 700 steps, or that nears the slab's next image, counts as not leaving. One that is clear counts as leaving if it has energy to spare. That is its kinetic energy along the normal, less the binding that remains and the numerical drift of the total energy, of which a hot molecule, or one with atoms that weren't kicked, is charged only its rise's share. The binding comes from the slab and the fragment calculated apart, each neutral and as it stands. Kicks are tried until one that takes it off and one that doesn't lie within 6%. That assumes that a stronger kick never does less, which can fail where the atom runs into others or can take them with it. Where that seemed likely, a weaker kick was tried too.", "limits": "This is one site and one direction, and counts only the first flight. What leaves is taken to be neutral, and the electrons stay in their lowest state that was found. Their total spin is free to change, which a real flight may be too quick for, and would then cost more. There are no vibrations, which would spread the threshold, and no spin–orbit coupling, which would lower it for a heavy open-shell atom. It isn't the ion energy at which sputtering begins, since an ion passes on only part of its energy, and that has to be turned outwards.", "check_against_measurements": "Three thresholds in r²SCAN were checked against electron-beam damage. A threshold's largest part is the energy to free an atom, which was checked by 24 elements' cohesive energies, without zero-point or spin–orbit terms. In r²SCAN those are a mean of 0.36 eV (6%) off, and the differences between elements 0.51 eV (25%), of which 94% have the right sign. The three thresholds meet the marks that were set beforehand, but those differences miss theirs, of 20%, so a comparison between elemental solids is rough. Its bonds to other elements weren't checked.", "slab": "Mo₆₀S, over 84 Å². The slab was cut from the bulk crystal, with 5 atomic layers. The lowest 2 are held at the bulk's places. The modified layer is the lowest, in r²SCAN+rVV10 in our DFT code, of those that learned potentials proposed after 6,102 trial structures. A plasma leaves a layer that is less ordered, and often thicker. Its lattice is r²SCAN+rVV10's, from our DFT code. Its free atoms were relaxed in r²SCAN in VASP, to a largest force of 0.03 eV/Å.", "threshold_in_r²SCAN": {"eV": 6.58, "between_eV": [6.407, 6.759], "found": "as the middle of those two kicks, to within 2.7%", "the_S_leaves_just_above_it_as": "S", "ratio_to_the_frozen_removal_energy": 1.04}, "the_kicked_atoms": {"about": "In r²SCAN, before the kick. Bonds are judged by distance, up to 1.25 times the covalent radii's sum, but none is counted between a compound's cations, and only one for an H on a non-metal. Bader's charges scatter by about 0.1 e between like atoms.", "kicked_mass_Da": 32.1, "depth_of_the_S_under_the_highest_atom_Å": 0.0, "bonds_to_the_rest_Å": {"S–Mo": [2.39, 2.39, 2.75, 2.77]}, "Bader_charges_e": {"the_kicked_S": -0.83, "mean_of_the_atoms_that_hold_it": {"Mo": 0.13}}}, "frozen_removal_energy": {"about": "The energy to take the kicked atoms far away with every atom frozen, theirs and the slab's, as single points on the r²SCAN structure. The slab and the free atoms are each neutral, and each the lowest that a few starting spins led to. The other methods start from r²SCAN's electronic states, and only rVV10 has long-range dispersion. Nothing relaxes, so it's more than a desorption energy.", "eV": {"r²SCAN": 6.33, "r²SCAN+rVV10": 6.52, "PBEsol": 6.77, "RPBE": 5.76}, "the_methods": "agree that it costs energy", "spread_eV": 1.01, "spread_%_of_r²SCAN's": 16.0, "moments_in_r²SCAN_μB": {"free S": 2, "the slab that is left": 0.0}}, "trials_in_r²SCAN": [{"kick_eV": 6.407, "outcome": "the S turned back", "after_fs": 218, "steps_calculated": 66, "highest_rise_Å": 2.86, "gained_by_changes_of_spin_state_eV": 0.03, "drift_of_the_total_energy_%_of_the_kick": 0.0}, {"kick_eV": 6.759, "outcome": "S leaves", "after_fs": 106, "steps_calculated": 41, "highest_rise_Å": 3.06, "kinetic_energy_along_the_normal_eV": 0.32, "binding_that_remains_eV": 0.18, "spare_eV": 0.15, "gained_by_changes_of_spin_state_eV": 0.01, "drift_of_the_total_energy_%_of_the_kick": -0.2}, {"kick_eV": 9.159, "outcome": "S leaves", "after_fs": 62, "steps_calculated": 39, "highest_rise_Å": 3.21, "kinetic_energy_along_the_normal_eV": 2.79, "binding_that_remains_eV": 0.14, "spare_eV": 2.68, "gained_by_changes_of_spin_state_eV": 0.01, "drift_of_the_total_energy_%_of_the_kick": -0.4}], "the_slowest_flight_that_left": {"about": "In r²SCAN, after the kick of 6.759 eV. The rise, the kinetic energy and the pull are along the normal, for the centre of mass of the kicked atoms with any ligands that hung on them, less any that have broken away. Their moment is that within the PAW spheres, which hold only part of it.", "columns": ["fs", "rise_Å", "kinetic_energy_eV", "the_cell's_potential_energy_eV", "pull_back_eV_per_Å", "moment_μB"], "rows": [[8.59, 0.53, 5.55, 1.2, 3.69, 0.0], [18.82, 1.06, 3.48, 3.22, 3.81, 0.0], [32.4, 1.58, 1.75, 4.84, 2.4, 0.52], [47.91, 2.02, 1.02, 5.49, 1.24, 0.76], [72.15, 2.53, 0.55, 6.01, 0.65, 0.91], [101.88, 3.0, 0.34, 6.32, 0.25, 0.97]], "hardest_pull_eV_per_Å": 4.01, "at_a_rise_of_Å": 0.79, "as_S_comes_clear": {"angle_from_the_normal_deg": 0, "kinetic_energy_of_its_sideways_motion_eV": 0.0, "kinetic_energy_of_the_slab_eV": 0.1, "largest_move_of_an_atom_of_the_slab_Å": 0.25}}, "least_energy_of_a_particle_that_could_give_the_kick": {"about": "By the kinematics of one elastic head-on collision, from the r²SCAN threshold. They hold only for one direct hit from behind the atom, as by an electron that has crossed a thin foil, and aren't thresholds for a plasma's ions.", "an_ion_eV": {"He": 16.7, "Ne": 6.94, "Ar": 6.66, "Kr": 8.22, "Xe": 10.4}, "an_electron_keV": 88.5}, "tests_of_the_method": {"The frozen removal energy in r²SCAN on a shifted 4×4 mesh": {"eV": 6.33, "difference_eV": 0.0, "difference_%": 0.0}}, "structure": {"about": "In Å, with atoms counted from 0.", "cell": [[10.428, 0.0, 0.0], [-3.792, 8.044, 0.0], [0.0, 0.0, 24.5]], "symbols": ["Mo", "Mo", "Mo", "Mo", "Mo", "Mo", "Mo", "Mo", "Mo", "Mo", "Mo", "Mo", "Mo", "Mo", "Mo", "Mo", "Mo", "Mo", "Mo", "Mo", "Mo", "Mo", "Mo", "Mo", "Mo", "Mo", "Mo", "Mo", "Mo", "Mo", "Mo", "Mo", "Mo", "Mo", "Mo", "Mo", "Mo", "Mo", "Mo", "Mo", "Mo", "Mo", "Mo", "Mo", "Mo", "Mo", "Mo", "Mo", "Mo", "Mo", "Mo", "Mo", "Mo", "Mo", "Mo", "Mo", "Mo", "Mo", "Mo", "Mo", "S"], "positions": [[-0.474, 4.692, 2.0], [0.0, 7.373, 2.0], [1.422, 0.67, 2.0], [1.896, 3.352, 2.0], [2.37, 6.033, 2.0], [4.266, 2.011, 2.0], [4.74, 4.692, 2.0], [5.214, 7.373, 2.0], [6.636, 0.67, 2.0], [7.11, 3.352, 2.0], [-2.844, 6.033, 2.0], [-0.948, 2.011, 2.0], [0.948, 5.362, 4.223], [5.214, 0.0, 4.223], [2.844, 1.341, 4.223], [3.318, 4.022, 4.223], [3.792, 6.703, 4.223], [5.688, 2.681, 4.223], [6.162, 5.362, 4.223], [0.0, 0.0, 4.223], [8.058, 1.341, 4.223], [-1.896, 4.022, 4.223], [-1.422, 6.703, 4.223], [0.474, 2.681, 4.223], [2.374, 6.029, 6.435], [6.639, 0.672, 6.452], [4.264, 2.019, 6.433], [4.742, 4.694, 6.459], [3.785, 6.713, 8.709], [8.058, 1.341, 8.683], [5.693, 2.673, 8.712], [6.162, 5.362, 8.724], [5.203, 7.392, 10.886], [-0.876, 2.047, 10.817], [7.12, 3.334, 10.886], [-2.857, 6.02, 10.805], [7.107, 3.355, 6.456], [11.373, -2.013, 6.459], [9.009, -0.673, 6.456], [9.476, 2.009, 6.451], [8.538, 4.012, 8.71], [12.781, -1.348, 8.684], [10.422, 0.009, 8.712], [10.935, 2.696, 8.638], [9.952, 4.697, 10.797], [3.802, -0.675, 10.757], [11.846, 0.681, 10.793], [1.885, 3.356, 10.757], [8.06, 8.706, 6.433], [12.322, 3.351, 6.45], [9.949, 4.696, 6.435], [10.429, 7.374, 6.45], [9.479, 9.384, 8.678], [13.762, 4.029, 8.684], [11.375, 5.363, 8.675], [11.815, 8.03, 8.638], [10.905, 10.044, 10.794], [4.753, 4.705, 10.805], [12.799, 6.028, 10.797], [2.771, 8.68, 10.817], [4.271, 9.375, 12.545]], "held_atoms": [0, 1, 2, 3, 4, 5, 6, 7, 8, 9, 10, 11, 12, 13, 14, 15, 16, 17, 18, 19, 20, 21, 22, 23], "kicked_atoms": [60], "direction_of_the_kick": [0, 0, 1], "moves_of_over_0.2_Å_by_the_end_of_the_trial_at_6.759_eV": {"Mo 33": [-0.16, -0.08, 0.18], "Mo 59": [0.16, 0.08, 0.18], "S 60": [0.0, 0.0, 3.06]}}, "run_times": ["r²SCAN relaxation in VASP (61 atoms): 1,252 s on 32 vCPUs (Intel Xeon).", "single point in VASP (r²SCAN), 6 runs (60 to 61 atoms): 204 to 1,147 s each on 32 vCPUs (AMD EPYC, Intel Xeon).", "single points of a free atom or molecule in VASP, in several spin states (r²SCAN) (1 atoms): 117 s on 16 vCPUs (AMD EPYC).", "a leg of a r²SCAN trajectory in VASP, 8 runs (61 atoms): 1,353 to 6,900 s each on 32 vCPUs (AMD EPYC, Intel Xeon).", "single points in VASP (r²SCAN, r²SCAN+rVV10, PBEsol, RPBE), 2 runs (60 to 61 atoms): 324 to 405 s each on 32 vCPUs (Intel Xeon).", "single points of a free atom or molecule in VASP, in several spin states (r²SCAN, r²SCAN+rVV10, PBEsol, RPBE) (1 atoms): 101 s on 16 vCPUs (AMD EPYC).", "r²SCAN single point in VASP, with Bader's charges by critic2 (61 atoms): 206 s on 32 vCPUs (AMD EPYC)."]}